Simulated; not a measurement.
{"formula": "C16H26N2O7", "space_group": "P1", "property": "band gap", "method": {"name": "HSE06, without phonons or spin–orbit coupling, but for the values that name the coupling", "program": "dft", "known_error": "In our tests on crystals other than halides to which it gave 4 to 6 eV, HSE06 missed 14 measured band gaps by 0.4 eV on average, nearly always too narrow, and 28 edges of absorption by as much, either way."}, "notes": ["Coordinates of k are in the reciprocal axes of the conventional cell."], "values": {"band_gap_eV": 5.39, "gap_type": "indirect", "valence_top_at": "zone-boundary point k = (0.5, 0.5, 0.5)", "conduction_bottom_at": "zone-boundary point k = (0.5, 0, 0.5)", "least_direct_gap_eV": 5.42, "least_direct_gap_at": "zone-boundary point k = (0.5, 0.5, 0.5)", "band_gap_with_spin_orbit_eV": 5.39}, "structure": {"cell": {"a": 7.381, "b": 7.415, "c": 7.914, "alpha": 75.16, "beta": 87.96, "gamma": 83.6}, "sites": [["C", "1a", 0, 0, 0], ["C", "1a", 0.0026, 0.4665, 0.2293], ["C", "1a", 0.0992, 0.8299, 0.5533], ["C", "1a", 0.1961, 0.5047, 0.2545], ["C", "1a", 0.2833, 0.8317, 0.6262], ["C", "1a", 0.3057, 0.323, 0.3545], ["C", "1a", 0.4436, 0.2204, 0.8603], ["C", "1a", 0.492, 0.376, 0.3851], ["C", "1a", 0.6415, 0.2142, 0.9084], ["C", "1a", 0.7738, 0.1695, 0.7696], ["C", "1a", 0.7725, 0.8127, 0.4062], ["C", "1a", 0.811, 0.7051, 0.575], ["C", "1a", 0.8711, 0.055, 0.1381], ["C", "1a", 0.8998, 0.9284, 0.3196], ["C", "1a", 0.9718, 0.1475, 0.8265], ["C", "1a", 0.9751, 0.714, 0.6495], ["H", "1a", 0.0086, 0.2817, 0.8413], ["H", "1a", 0.0069, 0.6319, 0.7813], ["H", "1a", 0.0609, 0.1094, 0.7252], ["H", "1a", 0.1393, 0.9871, 0.047], ["H", "1a", 0.1918, 0.6061, 0.3341], ["H", "1a", 0.1892, 0.5752, 0.0056], ["H", "1a", 0.2183, 0.0983, 0.3062], ["H", "1a", 0.2393, 0.2799, 0.4827], ["H", "1a", 0.2759, 0.8184, 0.7668], ["H", "1a", 0.3457, 0.9584, 0.5624], ["H", "1a", 0.3736, 0.7124, 0.6043], ["H", "1a", 0.3528, 0.2461, 0.9652], ["H", "1a", 0.4144, 0.3329, 0.7423], ["H", "1a", 0.4187, 0.0879, 0.8332], ["H", "1a", 0.5021, 0.6725, 0.045], ["H", "1a", 0.5914, 0.1062, 0.172], ["H", "1a", 0.6487, 0.9383, 0.0627], ["H", "1a", 0.6459, 0.8018, 0.3464], ["H", "1a", 0.6672, 0.3465, 0.9362], ["H", "1a", 0.7161, 0.6376, 0.0393], ["H", "1a", 0.7566, 0.3389, 0.3412], ["H", "1a", 0.7128, 0.6147, 0.645], ["H", "1a", 0.7411, 0.0401, 0.74], ["H", "1a", 0.7511, 0.2823, 0.6508], ["H", "1a", 0.8927, 0.197, 0.1422], ["H", "1a", 0.9739, 0.8617, 0.9865], ["O", "1a", 0.2799, 0.5776, 0.091], ["O", "1a", 0.3163, 0.1821, 0.2637], ["O", "1a", 0.5057, 0.4965, 0.4631], ["O", "1a", 0.6123, 0.7339, 0.0092], ["O", "1a", 0.6281, 0.2881, 0.3196], ["O", "1a", 0.9219, 0.3862, 0.3664], ["O", "1a", 0.9414, 0.513, 0.0766], ["N", "1a", 0.06, 0.9369, 0.392], ["N", "1a", 0.6784, 0.0679, 0.0793]], "relaxed_in": "r²SCAN+rVV10", "starting_structure": "a measured one from the Crystallography Open Database"}, "ground_state": {"method": "r²SCAN+rVV10", "program": "dft", "energy_above_hull_meV_per_atom": 128, "band_gap_eV": 4.22, "magnetic_order": "none"}, "notes_on_the_results": {"notes": ["Spin–orbit coupling doesn't change the gap in r²SCAN on this structure, and so is taken not to change HSE06's."]}, "run_times": {"this_property": ["HSE06 single point with band energies (51 atoms, 18 k-points, bands at 6 k-points): 36 s on 16 vCPUs (AMD EPYC).", "r²SCAN single point, 2 runs (51 atoms): 6 s (3×3×3 k-mesh) and 26 s (96 k-points) on 16 vCPUs (AMD EPYC).", "r²SCAN single point with band energies, 2 runs (51 atoms, 3×3×3 k-mesh): 25 s (bands at 74 k-points) and 34 s (bands at 104 k-points) on 16 vCPUs (AMD EPYC).", "r²SCAN+SOC single point with band energies (51 atoms, 3×3×3 k-mesh, with a search for the band edges over many further k-points): 1.8 min on 16 vCPUs (AMD EPYC).", "Together these used 62 vCPU-minutes.", "Of these, the runs added for a study of the band edges with spin–orbit coupling (methods run: r²SCAN, r²SCAN+SOC) used 53 vCPU-minutes.", "A calculation may also rest on runs that weren't added for it."]}}